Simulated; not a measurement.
{"layers_of": "C2H5", "formula": "C2H5", "series": "Only the coverage changes.", "face": "η₂-CuAl(001)", "about": "Part of a network of reactions for the thermal atomic layer deposition of CuAl on itself. The slab was cut from the crystal at rev-vdW-DF2's lattice (a = 12.064, b = 4.085, c = 6.914 Å), and is 11.3 Å thick, with its lowest 70% of atoms held and Al and Cu outermost. That cell is monoclinic, with β = 124.9°. In rev-vdW-DF2 it had the lowest surface energy of 43 endings of 6 low-index faces that aren't polar, each in its smallest cell, at chemical potentials midway between those of the film's equilibria with its two neighbouring solids. In rev-vdW-DF2's tests of this slab with Cl, CO and an adatom, a finer k-mesh than the energies' moved an energy of adsorption by up to 0.02 eV (1.6%), a wider cell (where the site was the same) by 0.01 eV (1.1%), and more held layers by 0.05 eV (3.6%), where the percentages are of those energies' mean size. The film is taken to be this form of the crystal, though it may grow in another, or be amorphous.", "method": "Plane-wave PAW DFT in our DFT code. rev-vdW-DF2 made the structures and vibrations, from starts that learned potentials proposed, and r²SCAN+rVV10, optB88-vdW and RPBE are single points on those structures. optB88-vdW is close kin to rev-vdW-DF2, so their agreement shows little. RPBE has no dispersion, so it binds large fragments too weakly, to the slab and to each other. A star marks what is adsorbed. Energies are electronic, with no zero-point energy unless they say so. PET-MAD ran with D3 dispersion. The slab is Al60Cu55, with its lowest 80 atoms held, in a cell of 1.23 nm² by 30 Å, with a dipole correction. Its k-mesh is 2×2 shifted for structures and 3×3 shifted for energies, which are extrapolated from a Gaussian smearing of 0.2 eV. Each energy had a search for lower electronic states. rev-vdW-DF2's also tested for a magnet, and the other methods have spin only where it found one. Each layer is the lowest that was found with every copy whole and touching the slab, and with no atom of the slab over about 1.8 Å from its site. It has to repeat with the cell, so an order that doesn't fit is missed. Copies may not come within bonding distance, of about 1.25 single bonds, except by metal, Si or B atoms, or as bare P. Nothing here tests a layer against breaking up, or against a compound of the film.", "known_errors": ["Against 9 binding energies of H, O and small molecules on Ru, Rh and Ir, derived from measurements, the mean absolute error was 0.33 eV (29% of the mean size) in rev-vdW-DF2, 0.49 (43%) in r²SCAN+rVV10, 0.33 (29%) in optB88-vdW and 0.29 (25%) in RPBE. In rev-vdW-DF2, all of them were too strong. RPBE's error is mostly that of NH₃ and two alkanes, which it binds too weakly or not at all. In rev-vdW-DF2, 7 differences between them of over 0.2 eV (0.61 on average) were 25% off, and 100% had the right sign. So rev-vdW-DF2 missed our pass mark (0.2 eV and 25%, with differences under 50% off and 85% right in sign). Trends between faces are barely tested. No measured case had a halogen, a precursor or a large ligand, or was on Mo or a compound.", "Against the 7 densest layers seen in vacuum on Ru and Rh, the mean absolute error was 0.10 of a layer (17% of the mean size) in rev-vdW-DF2, 0.14 (23%) in r²SCAN+rVV10, 0.10 (17%) in optB88-vdW and 0.08 (14%) in RPBE. Ours end where one more molecule binds by under 30 kT, partly at assumed temperatures, and Cl's and Br's were 56% and 31% too dense in rev-vdW-DF2, though slow sticking may limit the measured ones. Against 2 measured falls of binding with coverage on Ru, the mean absolute error was 0.18 eV (41% of the mean size) in rev-vdW-DF2, 0.15 (34%) in r²SCAN+rVV10, 0.18 (40%) in optB88-vdW and 0.07 (16%) in RPBE. So rev-vdW-DF2 met our pass mark (20% in the layers, and 0.2 eV and 50% in the falls). No measured case was of a large ligand, or on Mo or a compound.", "For 42 random fragments and faces, a search twice as long from another seed differed by 0.010 eV a copy on average over 216 counts (4% of their mean change with coverage), and 0.24 at worst, where no atom of the slab had moved by over 0.8 Å. Where one had, it was 0.037 eV a copy on average over 69 counts (11% of their mean change with coverage), and 0.23 at worst.", "In 54 random cases with no spin in the narrower cells, VASP's r²SCAN+rVV10 gave the changes in a copy's mean energy with coverage within 0.011 eV of this program's on average (2.4% of their mean size), and 0.05 eV at worst."], "search": "At each count the learned potential PET-MAD began 80 to 112 relaxations, of ordered and random arrangements and of changes to the lowest. Another learned potential also ranked the lowest, with short anneals. DFT relaxed up to 5 of each count, and a lower one may exist.", "reaction": "2 CH4(g) → C2H5* + 1.5 H2(g)", "how_to_read": "A further copy's energy is the mean for those added since the row before. Structures have z from the clean slab's highest atom, and leave out H. Distances between copies leave out H.", "clean_face_in_rev-vdW-DF2": {"sides_Å": [[11.86, 0.0], [-5.73, 10.39]], "repeats_of_its_smallest_cell": 5, "work_function_eV": 4.09, "highest_atoms_Å": "Cu -0.30 7.53 -1.24; Cu -3.82 9.61 -1.24; Cu 3.22 5.45 -1.24; Cu 6.74 3.37 -1.24; Cu 10.25 1.30 -1.24; Cu 7.70 0.99 -1.13; Cu 4.18 3.06 -1.13; Cu 5.49 9.30 -1.13; Cu -2.85 7.22 -1.13; Cu 0.66 5.14 -1.13; Al -1.62 9.31 -0.19; Al 0.59 1.00 -0.19; Al 1.90 7.24 -0.19; Al 5.42 5.16 -0.19; Al 8.94 3.08 -0.19; Cu 0.84 9.46 -0.05; Cu 3.05 1.15 -0.05; Cu 4.36 7.38 -0.05; Cu 7.88 5.30 -0.05; Cu -0.47 3.23 -0.05; Al 5.52 1.32 0.00; Al 2.00 3.39 0.00; Al 3.31 9.63 0.00; Al 6.83 7.55 0.00; Al -1.51 5.47 0.00"}, "layers": [{"copies": 1, "per_nm²": 0.8, "each_further_copy_eV": {"rev-vdW-DF2": 0.63, "r²SCAN+rVV10": 0.77, "optB88-vdW": 0.54, "RPBE": 1.21, "range": "0.67 eV, 85% of their mean size (0.23 eV without RPBE)", "signs": "agree"}, "in_rev-vdW-DF2": {"copies_by_their_bonds": {"C to 1 Al": 1}, "bonds_to_the_slab_Å": {"C–Al": "2.01"}, "mean_bader_charge_e": -0.72, "work_function_eV": 4.14, "largest_move_of_a_slab_atom_Å": 0.38, "structure_Å": "C 2.41 4.11 2.24; C 3.85 4.04 2.74"}}, {"copies": 3, "per_nm²": 2.4, "each_further_copy_eV": {"rev-vdW-DF2": 0.72, "r²SCAN+rVV10": 0.88, "optB88-vdW": 0.61, "RPBE": 1.3, "range": "0.69 eV, 79% of their mean size (0.27 eV without RPBE)", "signs": "agree"}, "mean_of_all_copies_eV": {"rev-vdW-DF2": 0.69, "r²SCAN+rVV10": 0.84, "optB88-vdW": 0.59, "RPBE": 1.27}, "in_rev-vdW-DF2": {"copies_by_their_bonds": {"C to 1 Al": 3}, "bonds_to_the_slab_Å": {"C–Al": "2.00 to 2.01"}, "to_the_nearest_other_copy_Å": "4.09 to 4.10", "mean_bader_charge_e": -0.71, "work_function_eV": 4.31, "largest_move_of_a_slab_atom_Å": 0.4, "structure_Å": "C 7.23 8.23 2.26; C 6.61 7.23 3.24; C -1.09 6.17 2.25; C 0.34 6.03 2.76; C 9.45 -0.04 2.25; C 8.65 1.17 2.74"}}, {"copies": 4, "per_nm²": 3.2, "each_further_copy_eV": {"rev-vdW-DF2": 0.72, "r²SCAN+rVV10": 0.88, "optB88-vdW": 0.59, "RPBE": 1.35, "range": "0.76 eV, 86% of their mean size (0.29 eV without RPBE)", "signs": "agree"}, "mean_of_all_copies_eV": {"rev-vdW-DF2": 0.7, "r²SCAN+rVV10": 0.85, "optB88-vdW": 0.59, "RPBE": 1.29}, "in_rev-vdW-DF2": {"copies_by_their_bonds": {"C to 1 Al": 4}, "bonds_to_the_slab_Å": {"C–Al": "2.00"}, "to_the_nearest_other_copy_Å": "4.06 to 4.10", "mean_bader_charge_e": -0.7, "work_function_eV": 4.39, "largest_move_of_a_slab_atom_Å": 0.4, "structure_Å": "C 7.23 8.22 2.25; C 6.63 7.21 3.24; C -1.09 6.10 2.26; C -1.47 4.96 3.22; C 9.47 -0.02 2.24; C 8.64 1.16 2.74; C 2.45 4.10 2.24; C 3.90 3.99 2.73"}}, {"copies": 5, "per_nm²": 4.1, "each_further_copy_eV": {"rev-vdW-DF2": 0.79, "r²SCAN+rVV10": 0.89, "optB88-vdW": 0.66, "RPBE": 1.71, "range": "1.05 eV, 104% of their mean size (0.23 eV without RPBE)", "signs": "agree"}, "mean_of_all_copies_eV": {"rev-vdW-DF2": 0.72, "r²SCAN+rVV10": 0.86, "optB88-vdW": 0.6, "RPBE": 1.37}, "in_rev-vdW-DF2": {"copies_by_their_bonds": {"C to 1 Al": 5}, "bonds_to_the_slab_Å": {"C–Al": "2.00"}, "to_the_nearest_other_copy_Å": "3.84", "mean_bader_charge_e": -0.7, "work_function_eV": 4.33, "largest_move_of_a_slab_atom_Å": 0.4, "structure_Å": "C 9.46 -0.26 2.30; C 10.61 0.66 2.70; C -1.09 5.97 2.30; C 0.06 6.90 2.70; C 5.95 1.82 2.30; C 7.10 2.74 2.70; C 2.43 3.89 2.30; C 3.58 4.82 2.70; C -4.61 8.05 2.30; C -3.46 8.97 2.70"}}, {"copies": 6, "per_nm²": 4.9, "each_further_copy_eV": {"rev-vdW-DF2": 1.26, "r²SCAN+rVV10": 1.4, "optB88-vdW": 1.12, "RPBE": 2.14, "range": "1.02 eV, 69% of their mean size (0.28 eV without RPBE)", "signs": "agree"}, "mean_of_all_copies_eV": {"rev-vdW-DF2": 0.81, "r²SCAN+rVV10": 0.95, "optB88-vdW": 0.69, "RPBE": 1.5}, "in_rev-vdW-DF2": {"copies_by_their_bonds": {"C to 1 Al": 6}, "bonds_to_the_slab_Å": {"C–Al": "2.00 to 2.01"}, "to_the_nearest_other_copy_Å": "3.42 to 3.76", "mean_bader_charge_e": -0.69, "work_function_eV": 4.46, "largest_move_of_a_slab_atom_Å": 0.53, "structure_Å": "C -1.83 9.06 2.31; C -2.61 10.22 2.93; C 2.49 4.12 2.20; C 1.76 3.33 3.30; C 6.70 7.84 2.34; C 5.70 6.84 2.93; C 9.39 -0.21 2.28; C 10.48 0.78 2.70; C 5.99 1.97 2.28; C 7.22 2.81 2.62; C -0.90 5.78 2.24; C -1.95 5.32 3.25"}}, {"copies": 7, "per_nm²": 5.7, "each_further_copy_eV": {"rev-vdW-DF2": 1.42, "r²SCAN+rVV10": 1.59, "optB88-vdW": 1.28, "RPBE": 2.4, "range": "1.12 eV, 67% of their mean size (0.31 eV without RPBE)", "signs": "agree"}, "mean_of_all_copies_eV": {"rev-vdW-DF2": 0.89, "r²SCAN+rVV10": 1.04, "optB88-vdW": 0.77, "RPBE": 1.63}, "in_rev-vdW-DF2": {"copies_by_their_bonds": {"C to 1 Al": 7}, "bonds_to_the_slab_Å": {"C–Al": "2.01 to 2.02"}, "to_the_nearest_other_copy_Å": "3.37 to 3.63", "mean_bader_charge_e": -0.68, "work_function_eV": 4.49, "largest_move_of_a_slab_atom_Å": 0.55, "structure_Å": "C 1.89 6.87 2.31; C 1.33 7.95 3.24; C -1.86 9.23 2.31; C -2.85 10.29 2.79; C 2.79 3.62 2.21; C 1.80 3.30 3.33; C 6.75 7.65 2.33; C 6.31 6.30 2.91; C 9.53 -0.13 2.24; C 10.81 0.64 2.53; C 6.31 2.27 2.09; C 6.00 1.63 3.44; C -1.63 5.68 2.33; C -1.93 4.34 3.02"}}, {"copies": 8, "per_nm²": 6.5, "each_further_copy_eV": {"rev-vdW-DF2": 1.92, "r²SCAN+rVV10": 2.05, "optB88-vdW": 1.81, "RPBE": 3.12, "range": "1.31 eV, 59% of their mean size (0.24 eV without RPBE)", "signs": "agree"}, "mean_of_all_copies_eV": {"rev-vdW-DF2": 1.02, "r²SCAN+rVV10": 1.17, "optB88-vdW": 0.9, "RPBE": 1.82}, "in_rev-vdW-DF2": {"copies_by_their_bonds": {"C to 1 Al": 8}, "bonds_to_the_slab_Å": {"C–Al": "2.00 to 2.03"}, "to_the_nearest_other_copy_Å": "3.25 to 3.53", "mean_bader_charge_e": -0.68, "work_function_eV": 4.49, "largest_move_of_a_slab_atom_Å": 0.58, "structure_Å": "C 1.14 6.62 2.19; C 1.76 7.20 3.47; C -1.24 9.16 2.32; C -1.93 10.25 3.15; C 2.37 3.28 2.30; C 1.38 2.35 2.99; C 4.78 5.46 2.21; C 5.28 4.89 3.54; C 7.18 8.51 2.02; C 6.77 8.00 3.40; C 9.31 -0.33 2.32; C 10.29 0.65 2.95; C 6.24 1.79 2.14; C 7.51 2.59 2.37; C -2.26 5.67 2.16; C -1.70 4.75 3.24"}}, {"copies": 10, "per_nm²": 8.1, "each_further_copy_eV": {"rev-vdW-DF2": 2.21, "r²SCAN+rVV10": 2.26, "optB88-vdW": 2.12, "RPBE": 3.46, "range": "1.34 eV, 53% of their mean size (0.14 eV without RPBE)", "signs": "agree"}, "mean_of_all_copies_eV": {"rev-vdW-DF2": 1.26, "r²SCAN+rVV10": 1.38, "optB88-vdW": 1.15, "RPBE": 2.15}, "in_rev-vdW-DF2": {"copies_by_their_bonds": {"C to 1 Al": 10}, "bonds_to_the_slab_Å": {"C–Al": "2.00 to 2.02"}, "to_the_nearest_other_copy_Å": "3.09 to 3.17", "mean_bader_charge_e": -0.66, "work_function_eV": 4.5, "largest_move_of_a_slab_atom_Å": 0.52, "structure_Å": "C 5.58 4.70 2.18; C 4.89 5.10 3.49; C 0.03 1.04 2.10; C 0.70 0.62 3.41; C 2.88 9.97 2.15; C 3.57 9.56 3.45; C -2.39 8.75 2.13; C -1.79 9.10 3.50; C 2.26 6.76 2.11; C 1.58 7.14 3.43; C 8.54 3.09 2.19; C 9.29 2.70 3.46; C -0.91 5.27 2.07; C -1.56 5.70 3.38; C 5.44 1.14 2.30; C 6.00 1.56 3.66; C 2.47 3.16 2.15; C 1.76 3.59 3.43; C 6.23 7.89 2.11; C 6.86 7.50 3.45"}}, {"copies": 11, "per_nm²": 8.9, "mean_of_all_copies_eV": {"rev-vdW-DF2": 1.53, "r²SCAN+rVV10": 1.65, "optB88-vdW": 1.43, "RPBE": 2.49}, "in_rev-vdW-DF2": {"copies_by_their_bonds": {"C to 1 Al": 10, "C to 1 Al and 1 Cu": 1}, "bonds_to_the_slab_Å": {"C–Al": "1.98 to 2.09", "C–Cu": "2.20"}, "to_the_nearest_other_copy_Å": "2.93 to 3.22", "mean_bader_charge_e": -0.66, "work_function_eV": 4.37, "largest_move_of_a_slab_atom_Å": 1.01, "structure_Å": "C 5.45 4.82 2.19; C 4.71 5.26 3.45; C 0.31 0.89 1.94; C 1.39 0.23 2.80; C -2.94 6.29 2.50; C -2.67 6.15 4.01; C 2.91 9.85 2.11; C 3.57 9.46 3.43; C -1.01 8.64 2.22; C -1.54 9.01 3.60; C 2.14 6.65 2.09; C 1.47 6.96 3.43; C 8.23 2.90 2.30; C 8.66 2.19 3.60; C -0.39 4.56 1.79; C -0.85 4.02 3.14; C 5.52 1.25 2.33; C 5.39 1.98 3.67; C 2.67 3.13 1.94; C 2.07 3.31 3.33; C 6.02 8.00 2.05; C 6.50 7.77 3.48"}}, {"copies": 12, "per_nm²": 9.7, "mean_of_all_copies_eV": {"rev-vdW-DF2": 1.82, "r²SCAN+rVV10": 1.93, "optB88-vdW": 1.74, "RPBE": 2.84}, "in_rev-vdW-DF2": {"copies_by_their_bonds": {"C to 1 Al": 9, "C to 1 Cu": 1, "C to 1 Al and 1 Cu; H to 1 Al": 1, "C to 1 Al; C to 1 Al and 1 Cu": 1}, "bonds_to_the_slab_Å": {"C–Al": "1.98 to 2.43", "C–Cu": "2.06 to 2.14", "H–Al": "1.95"}, "to_the_nearest_other_copy_Å": "2.89 to 3.09", "mean_bader_charge_e": -0.61, "work_function_eV": 4.21, "largest_move_of_a_slab_atom_Å": 1.13, "structure_Å": "C 0.51 3.67 2.27; C 0.40 3.04 3.68; C -1.20 9.30 2.08; C -1.68 9.16 3.52; C 9.44 0.13 1.94; C 9.79 -0.20 3.39; C 7.62 8.22 2.18; C 7.18 8.40 3.65; C 3.55 3.92 2.22; C 3.35 3.90 3.74; C 6.25 1.40 2.03; C 5.55 1.66 3.37; C 9.17 3.00 2.30; C 8.51 2.63 3.64; C 4.40 7.59 2.02; C 4.34 6.72 3.26; C -1.69 6.12 2.16; C -1.30 5.75 3.59; C 1.39 6.95 2.12; C 1.46 7.99 3.24; C 6.72 4.79 1.70; C 7.11 5.30 3.08; C 2.14 1.10 1.82; C 0.70 0.68 2.03"}}], "denser_layers": "The search stopped once further copies bound over 3.5 eV more weakly than a lone one on PET-MAD. Beyond 10 in the cell further copies bind over 3.5 eV more weakly than a lone one in rev-vdW-DF2, so those rows are forced packings. A real layer may saturate well before that, or take up more by rebuilding the face further.", "lower_structures": ["In rev-vdW-DF2, with 12 in the cell, a start in which one of the slab's atoms left its site ended 4.01 eV a cell lower, so that layer is at best metastable."], "whether_the_methods_agree_on_further_copies": {"margin_eV": 0.05, "on_each_member's_sign": {"agree": 8, "disagree": 0}, "on_each_pair's_order": {"agree": 25, "disagree": 0, "too_close_to_tell": 3}}, "doubts": ["Some of these results are doubtful; see the notes after them."], "notes_on_the_results": {"doubts": ["With 11, 12 in the cell, atoms of the slab move by up to 1.1 Å, which the listed structures don't show. So those energies include a lifting of atoms or a rebuilding of the face, which wasn't searched for itself. They can lie several eV a cell above the lowest, so no further copy's energy is listed between such a row and the next."]}, "run_times": ["a search for a fragment's layers with the learned potential PET-MAD (199 atoms): 11,749 s on 16 vCPUs (Intel Xeon).", "anneals by molecular dynamics, and relaxations with a learned potential, and not DFT, 10 runs (122 to 199 atoms): 52 to 202 s each on one shared H100.", "relaxations with a learned potential, and not DFT, 10 runs (122 to 199 atoms): 1 to 3 s each on one shared H100.", "rev-vdW-DF2 relaxation of a slab in our DFT code, 43 runs (115 to 199 atoms): 89 to 1,353 s each on 16 vCPUs (AMD EPYC, Intel Xeon).", "rev-vdW-DF2 single point on a slab in our DFT code, with a search for lower electronic states, 12 runs (115 to 199 atoms): 36 to 1,298 s each on 16 vCPUs (AMD EPYC, Intel Xeon).", "r²SCAN+rVV10 single point on a slab in our DFT code, with a search for lower electronic states, 11 runs (115 to 199 atoms): 210 to 989 s each on 16 vCPUs (AMD EPYC, Intel Xeon).", "optB88-vdW single point on a slab in our DFT code, with a search for lower electronic states, 11 runs (115 to 199 atoms): 69 to 297 s each on 16 vCPUs (AMD EPYC, Intel Xeon).", "RPBE single point on a slab in our DFT code, with a search for lower electronic states, 11 runs (115 to 199 atoms): 54 to 218 s each on 16 vCPUs (AMD EPYC, Intel Xeon)."]}